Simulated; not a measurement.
{"formula": "SrTi4(PO4)6", "space_group": "R-3", "property": "dielectric response", "method": {"name": "r²SCAN perturbation theory, at 0 K", "program": "dft", "known_error": "In our tests against measurements, in r²SCAN, electronic permittivities under 5, in transition metals' compounds, were typically 10% off (4 crystals), and static ones under 20 were 4% off (85, mostly measured at room temperature)."}, "notes": ["The indices and the reflectance, at normal incidence, hold well below the gap and above the vibrations, and the polarisability is by Clausius and Mossotti's relation. A single permittivity is a mean over directions, and the single index and the reflectance follow from the mean electronic permittivity. The principal indices are listed lowest first, and the birefringence is their spread.", "Tensors have x along a and y in the plane of a and b, and a Born tensor is that of the atom at its site's listed position, with a row for each direction of the field. An element's sites are numbered in the structure's order.", "The listed frequencies are harmonic, at Γ and transverse, with each degenerate set given once. Stability away from Γ wasn't calculated.", "The remaining notes are on the crystal's structure and ground state.", "In a wide-gap oxide of Ti, V, Nb, Ta, Mo or W, the gap in r²SCAN is typically 0 to 15% below the measured edge of absorption, by our tests."], "values": {"static_permittivity": 16.0, "electronic_permittivity": 3.56, "ionic_permittivity": 12.5, "refractive_index": 1.89, "principal_refractive_indices": [1.885, 1.885, 1.892], "birefringence": 0.007, "reflectance_below_the_gap": 0.094, "electronic_polarisability_Å3_per_formula_unit": 49.9, "static_permittivity_tensor": [[17.5, 0, 0], [0, 17.5, 0], [0, 0, 13.0]], "electronic_permittivity_tensor": [[3.55, 0, 0], [0, 3.55, 0], [0, 0, 3.58]], "born_charges_e": [{"site": "Sr", "mean": 2.69, "tensor": [[2.41, -0.07, 0], [0.07, 2.41, 0], [0, 0, 3.24]]}, {"site": "Ti1", "mean": 5.93, "tensor": [[5.67, -0.29, 0], [0.29, 5.67, 0], [0, 0, 6.45]]}, {"site": "Ti2", "mean": 5.82, "tensor": [[5.97, -0.75, 0], [0.75, 5.97, 0], [0, 0, 5.51]]}, {"site": "P", "mean": 4.73, "tensor": [[4.85, 0.21, 0.87], [-0.95, 4.8, -0.28], [0.88, 0.74, 4.56]]}, {"site": "O1", "mean": -2.36, "tensor": [[-2.24, 1.21, -0.47], [1.23, -2.65, 0.81], [-0.69, 1.07, -2.19]]}, {"site": "O2", "mean": -2.25, "tensor": [[-1.54, 0.82, -0.97], [0.9, -2.51, 1.59], [-0.87, 1.3, -2.71]]}, {"site": "O3", "mean": -2.36, "tensor": [[-1.48, 0.87, 0.46], [1.1, -3.85, -1.42], [0.69, -1.43, -1.74]]}, {"site": "O4", "mean": -2.13, "tensor": [[-1.59, 0.48, 0.57], [0.59, -2.35, -1.08], [0.61, -1.14, -2.44]]}], "infrared_active_frequencies_cm-1": [52, 123, 137, 168, 180, 186, 233, 242, 256, 290, 294, 295, 314, 328, 337, 352, 372, 430, 438, 483, 534, 562, 585, 586, 628, 652, 970, 993, 1001, 1020, 1050, 1054, 1194, 1202], "permittivity_that_each_adds": [3.27, 0.05, 0.0, 0.01, 0.3, 0.21, 0.0, 0.77, 0.63, 0.04, 0.04, 0.58, 0.35, 1.59, 2.78, 0.27, 0.07, 0.04, 0.01, 0.01, 0.07, 0.0, 0.01, 0.06, 0.04, 0.01, 0.41, 0.38, 0.34, 0.09, 0.0, 0.0, 0.02, 0.0], "other_optical_frequencies_cm-1": [87, 141, 150, 169, 169, 182, 195, 199, 219, 235, 280, 292, 307, 335, 354, 392, 422, 426, 452, 454, 530, 566, 594, 611, 638, 673, 982, 999, 1002, 1007, 1019, 1053, 1078, 1211], "highest_polar_longitudinal_frequency_cm-1": 1236}, "structure": {"cell": {"a": 8.326, "c": 22.677}, "sites": [["Sr", "3a", 0, 0, 0], ["Ti", "6c", 0, 0, 0.1492], ["Ti", "6c", 0, 0, 0.3547], ["P", "18f", 0.0029, 0.2856, 0.7482], ["O", "18f", 0.0138, 0.1886, 0.0908], ["O", "18f", 0.0144, 0.8188, 0.1942], ["O", "18f", 0.0711, 0.2177, 0.4003], ["O", "18f", 0.0764, 0.2186, 0.6976]], "relaxed_in": "r²SCAN", "starting_structure": "a calculated one from the Materials Project"}, "ground_state": {"method": "r²SCAN", "program": "dft", "energy_above_hull_meV_per_atom": 0, "magnetic_order": "none"}, "notes_on_the_results": {"notes": ["Of the 12.5 that the ions add to the mean permittivity, 3.27 comes from the vibration at 52 cm⁻¹ (kinetic energy 73% Sr and 22% O), 2.78 from that at 337 cm⁻¹ (60% O and 37% Ti) and 1.59 from that at 328 cm⁻¹ (59% O and 36% Ti). The polar vibrations' mean frequency, weighted by what each adds and taken over inverse squares, is 98 cm⁻¹.", "The lowest optical vibration's kinetic energy is 73% Sr and 22% O, and the highest one's 66% O and 34% P.", "The structure's symmetry forbids piezoelectricity."]}, "run_times": {"this_property": ["r²SCAN DFPT Γ-point phonons, permittivity and Born charges with their ground state (35 atoms, 25 k-points): 25 min on 16 vCPUs (AMD EPYC)."]}}